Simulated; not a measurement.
{"formula": "Sn2SiF8", "space_group": "C2/m", "property": "Seebeck coefficient against doping and temperature", "of": {"carriers": "holes"}, "method": {"name": "Boltzmann equation at a constant relaxation time, on r²SCAN's bands with spin–orbit coupling and without rVV10", "program": "The DFT code and BoltzTraP2 26.3.1", "known_error": "In our only tests with gaps over 1 eV in r²SCAN, on three oxides and TiCoSb, whose gaps reach 2.2 eV, it fell short of all 14 measured coefficients, typically by a third."}, "notes": ["BoltzTraP2 interpolated the bands from 288 k-points that symmetry leaves distinct, and misses further points near the edges by about 1 meV.", "Each mass is that of one parabolic band with as many holes and the same conductivity or Seebeck coefficient.", "The values without an axis are for grains of all orientations side by side. In so low a symmetry the axes are the conductivity's principal ones, which are found anew at each doping and temperature.", "While one sign of carrier conducts, the coefficient depends on how the relaxation time changes with energy, and not on its length. The second set of values has scattering in proportion to the density of states, which in doped crystals missed measurements by more, nearly always falling short, and sometimes had the wrong sign.", "Doping only moves the Fermi level in the static crystal's bands, which is crude at 10²¹ per cm³. Phonon drag and polarons are left out, and whether the crystal can be so doped or so heated isn't calculated.", "The remaining notes are on the crystal's structure and ground state.", "The gap of a halide in r²SCAN+rVV10 is typically 25 to 35% too narrow, by our tests."], "caution": "Some of these results are doubtful; see the notes after them.", "values": {"net_doping_per_cm3": [1e+18, 1e+19, 1e+20, 1e+21], "seebeck_coefficient_microvolt_per_K": {"300 K": [739, 541, 343, 148], "600 K": [786, 587, 388, 188], "900 K": [803, 605, 406, 204]}, "seebeck_coefficient_with_scattering_by_density_of_states_microvolt_per_K": {"300 K": [713, 515, 318, 127], "600 K": [778, 579, 381, 185], "900 K": [811, 612, 414, 216]}, "seebeck_coefficient_by_axis_microvolt_per_K": {"best conducting": {"300 K": [731, 532, 334, 138], "600 K": [776, 578, 379, 178], "900 K": [794, 596, 397, 195]}, "second": {"300 K": [764, 565, 368, 174], "600 K": [808, 609, 411, 209], "900 K": [820, 621, 422, 220]}, "third": {"300 K": [772, 574, 375, 176], "600 K": [807, 609, 410, 207], "900 K": [826, 628, 430, 228]}}, "conductivity_over_relaxation_time_1e18_per_ohm_m_s": {"300 K": [0.0088, 0.088, 0.87, 7.9], "600 K": [0.0065, 0.065, 0.64, 5.9], "900 K": [0.0051, 0.051, 0.5, 4.7]}, "conductivity_over_relaxation_time_by_axis_1e18_per_ohm_m_s": {"best conducting": {"300 K": [0.02, 0.2, 2.0, 17], "600 K": [0.014, 0.14, 1.4, 12], "900 K": [0.01, 0.1, 1.0, 9.3]}, "second": {"300 K": [0.0049, 0.049, 0.49, 4.9], "600 K": [0.0044, 0.044, 0.44, 4.3], "900 K": [0.0038, 0.038, 0.37, 3.6]}, "third": {"300 K": [0.0015, 0.015, 0.15, 1.6], "600 K": [0.0014, 0.014, 0.14, 1.4], "900 K": [0.0012, 0.012, 0.12, 1.2]}}, "fermi_level_below_the_valence_band_top_eV": {"300 K": [-0.17, -0.11, -0.05, 0.02], "600 K": [-0.39, -0.27, -0.15, -0.02], "900 K": [-0.62, -0.44, -0.26, -0.07]}, "conductivity_mass_in_electron_masses": {"300 K": [3.2, 3.2, 3.2, 3.6], "600 K": [4.3, 4.3, 4.4, 4.7], "900 K": [5.6, 5.6, 5.6, 6.0]}, "seebeck_mass_in_electron_masses": {"300 K": [6.7, 6.7, 6.6, 6.0], "600 K": [4.8, 4.8, 4.8, 4.3], "900 K": [3.7, 3.7, 3.6, 3.3]}, "highest_power_factor_over_relaxation_time_1e10_W_per_m_K2_s": {"300 K": 18, "600 K": 21, "900 K": 19}, "doping_at_that_power_factor_per_cm3": {"300 K": 7e+20, "600 K": 1e+21, "900 K": 1e+21}, "seebeck_coefficient_at_that_power_factor_microvolt_per_K": {"300 K": 179, "600 K": 191, "900 K": 204}, "gap_of_these_bands_eV": 4.61}, "structure": {"cell": {"a": 9.363, "b": 6.965, "c": 5.282, "beta": 105.7}, "sites": [["Sn", "4i", 0.3515, 0, 0.7142], ["Si", "2a", 0, 0, 0], ["F", "4i", 0.1092, 0, 0.7936], ["F", "4i", 0.402, 0, 0.1254], ["F", "8j", 0.1086, 0.1716, 0.1867]], "relaxed_in": "r²SCAN+rVV10", "starting_structure": "a calculated one from the Alexandria database"}, "ground_state": {"method": "r²SCAN+rVV10", "program": "dft", "energy_above_hull_meV_per_atom": 25, "magnetic_order": "none"}, "notes_on_the_results": {"notes": ["The bands have a gap of 4.61 eV, against a gap of 4.63 eV without spin–orbit coupling.", "Within 0.3 eV of their top, the valence bands have maxima at the zone-boundary point k = (1, 0, −0.5) (one valley). Here k is in the reciprocal axes of the conventional cell. Valleys with a barrier of under 15 meV between them count as one.", "The highest power factor is sought among the dopings of 10¹⁷ to 10²¹ per cm³ that give the coefficient the carriers' own sign, and leave the Fermi level within 0.5 eV of the gap. At 900 K it is still rising at one of those limits."]}, "run_times": {"this_property": ["r²SCAN single point, 2 runs (11 atoms): 7 s (60 k-points) and 19 s (256 k-points) on 4 vCPUs (AMD EPYC).", "r²SCAN single point with band energies (11 atoms, 60 k-points, bands at 118 k-points): 7 s on 16 vCPUs (AMD EPYC).", "r²SCAN single point with band energies, 2 runs (11 atoms, 60 k-points): 8 s (bands at 15 k-points) and 9 s (bands at 33 k-points) on 4 vCPUs (AMD EPYC).", "r²SCAN+SOC single point with band energies, 2 runs (11 atoms, 60 k-points): 14 s (bands at 78 k-points) and 21 s (bands at 242 k-points) on 16 vCPUs (AMD EPYC).", "BoltzTraP2, band interpolation and Boltzmann transport (11 atoms, 5 bands, 288 irreducible k-points): 4 s on 4 vCPUs (AMD EPYC).", "BoltzTraP2, band interpolation and search for valleys (11 atoms, 5 bands, 288 irreducible k-points): 2 s on 4 vCPUs (AMD EPYC).", "Together these used 14 vCPU-minutes."]}}